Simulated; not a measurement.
{"title": "A matched pair for the selective deposition of Ru: RuO₄, with OctPO₃H₂ as the inhibitor, on Ru(0001) and on SiOCH", "precursor": "RuO₄ [ruthenium tetroxide]", "inhibitor": "OctPO₃H₂ [octylphosphonic acid]", "co-reactant": "H₂ [hydrogen]", "series": ["Selective deposition: RuO₄ [ruthenium tetroxide], after each inhibitor, on two surfaces. The first is bare Ru(0001), and the second is methylated amorphous SiO₂ (a model of SiOCH), with 2.8 Si–CH₃ and 1.4 OH per nm²"], "method": "Plane-wave PAW DFT, on periodic slabs. Learned potentials quenched any glass and proposed the poses and paths, and r²SCAN+rVV10 refined the lowest, so it gives the structures, bond lengths and charges. The other functionals' energies are single points on those structures, with hybrids only where the slab has a gap. A lower pose or path may exist, and only a few sorts of first reaction were searched. On a layer those were up to three sorts at what is left of the surface, and one attack on the inhibitor.", "known_errors": "Such calculations failed our test of whether they predict a measured selectivity. A kinetic rule, which we fixed beforehand, turned their energies into a call of growth on one surface, on the other, or with no selectivity. It was right for 22 of 50 published cases (44%), where always saying “no selectivity” is right for 25. Of the 25 selective cases it got 6 and had 3 backwards, and it called 9 of the other 25 selective. Where all the functionals agreed it was right for 19 of 38. On 24 further cases it got 11, as does that same guess. This tests the slabs, the energies and that rule together, and says nothing of any one energy's accuracy. The simpler comparisons of rates that are given here weren't tested themselves, and neither they nor the methods' agreement should be read as a forecast of whether or where a film grows. Each surface is one small, ideal patch, which is taken to stay as it is. A rate is that of the most reactive site that was found, however scarce, so a face with few such sites can seem as reactive as one with many. Steps, grain boundaries, dirt, later reactions, the precursor's decomposition in the gas and the growth of nuclei are left out, so a ratio of first steps' rates isn't a film's selectivity. This method's transition states missed our check against measurements: r²SCAN+rVV10 put 18 of 19, mostly of small molecules on silicon and metals, lower against the gas than experiments do, and was off by 0.38 eV on average (76% of their mean size, or 3.7 decades in a rate at 250 °C), and rev-vdW-DF2 by 0.30 eV (59%). A second check judged r²SCAN+rVV10's mean errors by pass marks that we fixed beforehand. Its measurements are mostly of small molecules, and its desorptions mostly of weakly bound ones, near 200 K. The 55 free-energy barriers to desorption from metals were 22% off, mostly too high, which passes, but is no better than guessing one value for all (rev-vdW-DF2 was 30% off, mostly too low, and misses). Without Au and Ag r²SCAN+rVV10's error is 32%, which would miss. The 31 on bare oxides and graphite were 18% off, which passes (rev-vdW-DF2 was 29% off, and misses). The 20 prefactors of desorption were 1.5 decades off, mostly too high, which only just passes, but is no better than guessing one value for all. The 16 free-energy barriers to a first reaction on metals were 26% off, mostly too low, which misses (rev-vdW-DF2 was 26% off, mostly too low, and misses). The 14 free-energy barriers to a layer's decomposition on metals were 51% off, mostly too high, which misses, and is no better than guessing one value for all (rev-vdW-DF2 was 50% off, and misses). The worst was four times too high, in a perfect layer that left its fragments no free site, and 3 more layers gave no value. The 10 chances that a precursor reacts at a collision were 4.2 decades off, too high in 8, which misses, and is no better than guessing one value for all (rev-vdW-DF2 was 4.0 decades off, too high in 8, and misses). About half of those references are our estimates from the dose that saturates a face, whereas the calculation is for its best site. The 12 chances that H₂ or CH₄ reacts at a collision with a metal were 1.6 decades off, too high in 12, which passes (rev-vdW-DF2 was 1.0 decades off, too high in 10, and passes). The 43 full layers' densities were 27% off, which misses. On metals the outcome was right for 42 of 43 molecules that react on heating, and 18 of 27 that leave whole, which misses. Another 5 of its slowest cases hadn't ended. No rate was checked for a precursor of Mo, Ru or Hf, on a native oxide, or for any precursor on a layer. The SiOCH slab may not be in its lowest form. ", "definitions": "Energies are electronic ones, in eV, with no zero-point term. A binding energy, a top and a reaction energy count from the surface and the molecule apart, and are negative where they lie lower. A reaction's top is its highest saddle, or what stands in for one, and its products may lie higher still. Its barrier is that top above the whole molecule's bound state, as it's given. No barrier was searched between that state and the gas or a path's start, so the desorption barrier is taken as the binding's size. A reaction's values are those of the site where its path was followed, and its product may lie lower at another. A table of the fastest reaction's rates takes each method's own fastest at each temperature. But on a layer each reaction's way in from the gas was followed too, and gives the top where it's the harder step. A layer's loss counts from the intact layer, with any co-reactant apart. It's that of one of the better-held molecules, so a weaker one may go sooner, and the last ones later. A method that has no value for it is given r²SCAN+rVV10's in the fates. Those and the uptakes are a freshly dosed layer's, before any co-reactant. A star marks what is bound to the surface, and ·H a molecule or ligand that has taken up a hydrogen.", "rates": {"about": "Rates are by transition-state theory, from each named method's energies on r²SCAN+rVV10's structures, with a value for each temperature. The spread is the range of the methods' logarithms. rev-vdW-DF2 and optB88-vdW are close kin, so their agreement shows little. Gases are ideal, with their translation, rigid rotation, symmetry number and spin. Calculated vibrations are r²SCAN+rVV10's harmonic ones, of the whole molecule and of the surface's light atoms that it engages. A small imaginary one counts as real, and any under 50 cm⁻¹ is raised to that. Vibrations from the clean face are r²SCAN+rVV10's harmonic ones for the same sort of state without the inhibitor, so they leave out any entropy that crowding takes. Estimated vibrations come from a rule of ours, which turns a gas's rigid motions into soft vibrations and is fitted to calculated ones, so their prefactors are only typical ones. On 919 calculated states, most of them outside that fit, it misses the free energy's thermal part by 12% on average (about 13-fold in a rate at 280 °C), and by far more with bulky ligands, so it's shifted to match a like calculated state where there is one. Every site is taken to cover 0.2 nm², to match the calculated one, to ignore its neighbours and to trap each molecule that strikes it while it's empty. Desorption follows from that by detailed balance. “At once” marks a constant over kT/h, about 10¹³ s⁻¹, where this theory fails and no spread is given. A reaction's rate is how fast an unreacted site is converted for good, if that were its only reaction. A product can fall back until its by-product leaves, or until a further step uses it up, which is assumed to take a second. Only the time that a site spends unreacted is counted, so a rate can exceed that step's. A layer's group that leaves as a molecule counts as lost only once it's in the gas. An H atom that splits off an arriving molecule on a metal is assumed not to return. The rate includes the wait for a molecule, so it can't exceed the collisions, and methods that all reach that limit may still differ on the barrier. Tunnelling, other conformers and a weakly bound molecule's free gliding are left out, so the spread isn't the whole error. These are single steps on an ideal face, and not rates of growth.", "celsius": [150, 250, 350], "pressures_Pa": {"precursor": 10, "inhibitor": 100, "co-reactant": 100}}, "surfaces": {"Ru(0001)": {"is": "bare Ru(0001)", "work_function_eV": {"r²SCAN+rVV10": 5.15}}, "SiOCH": {"is": "methylated amorphous SiO₂ (a model of SiOCH), with 2.8 Si–CH₃ and 1.4 OH per nm²", "note": "This is one patch of 1.5 nm² of one glass, whose sites differ from each other and from other patches'. It has strained small rings, and hollows about 5 Å deep. Its methyls are all on top, where a real low-k film also has them inside, and often pores.", "slab's_band_edges_from_the_vacuum_eV": {"r²SCAN+rVV10": {"highest_filled": -7.73, "lowest_empty": -1.43}, "HSE06-D3(BJ)": {"highest_filled": -8.57, "lowest_empty": -1.24}}}}, "precursor_on_the_clean_surfaces": {"Ru(0001)": {"cell": "1.01 nm², 64 atoms before the gas, 3×3 k-points and 540 eV", "doubts": ["Some of these results are doubtful; see the notes after them."], "whole_molecule": {"held_by": "9 bonds between its O and the face's Ru and 1 bond between its Ru and the face's Ru", "shortest_distances_Å": {"its O to the face's Ru": 2.13, "its Ru to the face's Ru": 2.78}, "its_most_stretched_bond": "Ru–O, by 17%", "bader_charge_of_the_bound_molecule_e": -1.9, "binding_energy_eV": {"r²SCAN+rVV10": -4.76, "rev-vdW-DF2": -4.09, "optB88-vdW": -4.15, "spread": "0.67 eV (14%)"}, "vibrations": "calculated", "desorption": {"log10_prefactor_per_second_at_250_C": 16.8, "log10_rate_constant_per_second": {"r²SCAN+rVV10": [-39.2, -28.5, -21.2], "rev-vdW-DF2": [-31.1, -21.9, -15.7], "optB88-vdW": [-31.9, -22.5, -16.2], "spread": [8.1, 6.6, 5.5]}}}, "fastest_reaction_by_r²SCAN+rVV10_at_250_C": {"equation": "RuO₄ → RuO₃* + O*", "doubts": ["Some of these results are doubtful; see the notes after them."], "sort": "scission of its Ru–O bond", "lengths_at_its_top_Å": {"Ru–O, parting": 2.31}, "bader_charge_of_the_gas's_atoms_at_its_end_e": -2.4, "barrier_eV": "Its top lies below the bound state that is given.", "top_eV": {"r²SCAN+rVV10": -5.26, "rev-vdW-DF2": -4.54, "optB88-vdW": -4.56, "spread": "0.72 eV (14%)"}, "reaction_energy_eV": {"r²SCAN+rVV10": -5.64, "rev-vdW-DF2": -4.83, "optB88-vdW": -4.86, "spread": "0.81 eV (14%)"}, "vibrations": "calculated", "notes_on_the_results": {"doubts": ["One of its bonds parts where no saddle was located, so its saddle is that of another stage.", "Its reaction energy is that of a lower form of the product, to which no way was calculated."]}}, "log10_rate_of_the_fastest_reaction_per_site_per_second": {"r²SCAN+rVV10": [4.3, 4.3, 4.2], "rev-vdW-DF2": [4.3, 4.3, 4.2], "optB88-vdW": [4.3, 4.3, 4.2], "spread": [0.0, 0.0, 0.0]}, "notes_on_the_results": {"doubts": ["The search for poses also met a reacted state (RuO₄ → RuO₂* + O* + O*) at about -6.7 eV in r²SCAN+rVV10, below the bound molecule and every product on the surface that is given. No path to it is given, so the molecule may be held more firmly than these values and rates suggest.", "One of its paths starts from a minimum at about -5.3 eV in r²SCAN+rVV10, which lies below the bound molecule but wasn't counted as whole. A molecule that settles there is held more firmly, and may face higher barriers, than is given."]}}, "SiOCH": {"cell": "1.45 nm², 109 atoms before the gas, 1×1 k-points and 540 eV", "doubts": ["Some of these results are doubtful; see the notes after them."], "whole_molecule": {"held_by": "1 hydrogen bond between its O and the face's H", "shortest_distances_Å": {"its O to the face's H": 2.04}, "bader_charge_of_the_bound_molecule_e": -0.03, "binding_energy_eV": {"r²SCAN+rVV10": -0.6, "rev-vdW-DF2": -0.48, "optB88-vdW": -0.69, "HSE06-D3(BJ)": -0.7, "ωB97M-V": -0.58, "spread": "0.22 eV (37%)"}, "vibrations": "calculated", "desorption": {"log10_prefactor_per_second_at_250_C": 15.4, "log10_rate_constant_per_second": {"r²SCAN+rVV10": [9.5, 10.7, 11.4], "rev-vdW-DF2": [11.0, 11.9, 12.5], "optB88-vdW": [8.5, 9.8, 10.7], "HSE06-D3(BJ)": [8.4, 9.8, 10.6], "ωB97M-V": [9.8, 10.9, 11.6], "spread": [2.6, 2.1, 1.9]}}}, "fastest_reaction_by_r²SCAN+rVV10_at_250_C": {"equation": "C–H* + RuO₄ → C–(RuO₄·H)*", "doubts": ["Some of these results are doubtful; see the notes after them."], "sort": "addition of the face's C–H to two of its oxo ligands", "lengths_at_its_top_Å": {"C–H, parting": 1.49, "H–O, forming": 1.12, "O–C, forming": 2.27}, "bader_charge_of_the_gas's_atoms_at_its_end_e": -1.21, "barrier_eV": {"r²SCAN+rVV10": 1.39, "rev-vdW-DF2": 1.3, "optB88-vdW": 1.37, "HSE06-D3(BJ)": 1.3, "ωB97M-V": 1.37, "spread": "0.09 eV (6%)"}, "top_eV": {"r²SCAN+rVV10": 0.78, "rev-vdW-DF2": 0.83, "optB88-vdW": 0.68, "HSE06-D3(BJ)": 0.6, "ωB97M-V": 0.79, "spread": "0.23 eV (29%)"}, "reaction_energy_eV": {"r²SCAN+rVV10": -1.36, "rev-vdW-DF2": -1.07, "optB88-vdW": -1.23, "HSE06-D3(BJ)": -2.16, "ωB97M-V": -2.54, "spread": "1.47 eV (108%)"}, "vibrations": "calculated", "log10_prefactor_per_second_at_250_C": 11.5, "notes_on_the_results": {"doubts": ["Its reaction energy is that of a lower form of the product, to which no way was calculated."]}}, "log10_rate_of_the_fastest_reaction_per_site_per_second": {"r²SCAN+rVV10": [-8.9, -7.2, -6.0], "rev-vdW-DF2": [-9.5, -7.7, -6.4], "optB88-vdW": [-7.7, -6.3, -5.2], "HSE06-D3(BJ)": [-6.7, -5.4, -4.5], "ωB97M-V": [-9.0, -7.3, -6.1], "spread": [2.8, 2.3, 1.9]}, "other_reactions": [{"equation": "O–H* + RuO₄ → O–RuO₃(OH)*", "r²SCAN+rVV10": {"reaction_energy_eV": 0.54}, "notes_on_the_results": {"doubts": ["At 250 °C its product mostly falls back."]}}], "notes_on_the_results": {"doubts": ["The search for poses also met a reacted state at about -1.7 eV in r²SCAN+rVV10, below the bound molecule and every product on the surface that is given. No path to it is given, so the molecule may be held more firmly than these values and rates suggest."]}}}, "inhibitor_on_the_clean_surfaces": {"Ru(0001)": {"cell": "1.57 nm², 100 atoms before the gas, 3×3 k-points and 540 eV", "doubts": ["Some of these results are doubtful; see the notes after them."], "whole_molecule": {"held_by": "1 bond between its O and the face's Ru", "shortest_distances_Å": {"its O to the face's Ru": 2.14}, "its_most_stretched_bond": "O–H, by 3%", "bader_charge_of_the_bound_molecule_e": -0.1, "binding_energy_eV": {"r²SCAN+rVV10": -2.33, "rev-vdW-DF2": -1.88, "optB88-vdW": -2.06, "spread": "0.45 eV (19%)"}, "vibrations": "calculated", "desorption": {"log10_prefactor_per_second_at_250_C": 20.3, "log10_rate_constant_per_second": {"r²SCAN+rVV10": [-7.8, -2.4, 1.2], "rev-vdW-DF2": [-2.5, 1.9, 4.9], "optB88-vdW": [-4.6, 0.2, 3.4], "spread": [5.3, 4.3, 3.7]}}}, "fastest_reaction_by_r²SCAN+rVV10_at_250_C": {"equation": "OctPO₃H₂ → C₈H₁₈O₃P* + H*, by O–H scission", "doubts": ["Some of these results are doubtful; see the notes after them."], "sort": "scission of its O–H bond", "lengths_at_its_top_Å": {"O–H, parting": 1.24}, "bader_charge_of_the_gas's_atoms_at_its_end_e": -0.94, "barrier_eV": {"r²SCAN+rVV10": 0.29, "rev-vdW-DF2": 0.32, "optB88-vdW": 0.36, "spread": "0.07 eV (24%)"}, "top_eV": {"r²SCAN+rVV10": -2.04, "rev-vdW-DF2": -1.55, "optB88-vdW": -1.7, "spread": "0.49 eV (24%)"}, "vibrations": "calculated", "log10_prefactor_per_second_at_250_C": 12.9, "notes_on_the_results": {"doubts": ["On its path the molecule comes near its periodic image, so the values include that contact."]}}, "log10_rate_of_the_fastest_reaction_per_site_per_second": {"r²SCAN+rVV10": [5.3, 5.2, 5.2], "rev-vdW-DF2": [5.3, 5.2, 5.2], "optB88-vdW": [5.3, 5.2, 5.2], "spread": [0.0, 0.0, 0.0]}, "other_reactions": [{"equation": "OctPO₃H₂ → C₈H₁₈O₃P* + H*, by C–H scission", "doubts": ["Some of these results are doubtful; see the notes after them."], "notes_on_the_results": {"doubts": ["On its path the molecule comes near its periodic image, so the values include that contact.", "Its reaction energy is that of a lower form of the product, to which no way was calculated."]}}], "notes_on_the_results": {"doubts": ["The bound molecule comes within 2.5 Å of its periodic image, so its energy includes that contact."]}}, "SiOCH": {"cell": "2.90 nm², 218 atoms before the gas, 1×1 k-points and 540 eV", "whole_molecule": {"held_by": "1 hydrogen bond between its O and the face's H and 2 hydrogen bonds between its H and the face's O", "shortest_distances_Å": {"its O to the face's H": 1.67, "its H to the face's O": 1.79}, "bader_charge_of_the_bound_molecule_e": 0.0, "binding_energy_eV": {"r²SCAN+rVV10": -1.48, "rev-vdW-DF2": -1.38, "optB88-vdW": -1.74, "HSE06-D3(BJ)": -1.61, "ωB97M-V": -1.52, "spread": "0.36 eV (24%)"}, "vibrations": "calculated", "desorption": {"log10_prefactor_per_second_at_250_C": 20.8, "log10_rate_constant_per_second": {"r²SCAN+rVV10": [4.2, 7.4, 9.6], "rev-vdW-DF2": [5.4, 8.4, 10.4], "optB88-vdW": [1.2, 5.0, 7.5], "HSE06-D3(BJ)": [2.7, 6.1, 8.5], "ωB97M-V": [3.8, 7.1, 9.3], "spread": [4.2, 3.4, 2.9]}}}, "fastest_reaction_by_r²SCAN+rVV10_at_250_C": {"equation": "OH* + OctPO₃H₂ → C₈H₁₈O₃P* + H₂O", "sort": "condensation of its O–H with the face's O–H group", "lengths_at_its_top_Å": {"O–H, parting": 1.61, "Si–O, parting": 2.24, "H–O, forming": 1.0, "Si–O, forming": 1.68}, "barrier_eV": {"r²SCAN+rVV10": 0.76, "rev-vdW-DF2": 0.79, "optB88-vdW": 0.84, "HSE06-D3(BJ)": 0.86, "ωB97M-V": 0.75, "spread": "0.11 eV (14%)"}, "top_eV": {"r²SCAN+rVV10": -0.72, "rev-vdW-DF2": -0.59, "optB88-vdW": -0.89, "HSE06-D3(BJ)": -0.75, "ωB97M-V": -0.77, "spread": "0.30 eV (42%)"}, "reaction_energy_with_the_by_product_in_the_gas_eV": {"r²SCAN+rVV10": -0.49, "rev-vdW-DF2": -0.42, "optB88-vdW": -0.69, "HSE06-D3(BJ)": -0.61, "ωB97M-V": -0.59, "spread": "0.27 eV (55%)"}, "desorption_barrier_of_the_by_product_eV": {"r²SCAN+rVV10": 0.52, "rev-vdW-DF2": 0.45, "optB88-vdW": 0.52, "HSE06-D3(BJ)": 0.47, "ωB97M-V": 0.49, "spread": "0.07 eV (13%)"}, "vibrations": "calculated", "log10_prefactor_per_second_at_250_C": 11.6}, "log10_rate_of_the_fastest_reaction_per_site_per_second": {"r²SCAN+rVV10": [2.4, 2.0, 1.0], "rev-vdW-DF2": [1.6, 0.7, -0.1], "optB88-vdW": [1.5, 3.2, 2.4], "HSE06-D3(BJ)": [1.2, 2.2, 1.2], "ωB97M-V": [2.6, 2.4, 1.4], "spread": [1.4, 2.5, 2.5]}, "other_reactions": [{"equation": "OctPO₃H₂ → C₈H₁₈O₃P* + H*, by O–H scission, opening one of the face's Si–O bonds", "doubts": ["Some of these results are doubtful; see the notes after them."], "notes_on_the_results": {"doubts": ["At 250 °C its product mostly falls back.", "Its reaction energy is that of a lower form of the product, to which no way was calculated."]}}]}}, "inhibitor_layers": {"Ru(0001)": {"form": "a layer of PC₈H₁₈O₃ from OctPO₃H₂, held by O–Ru bonds (OctPO₃H₂ → PC₈H₁₈O₃* + ½ H₂)", "molecules_in_the_cell": 9, "molecules_per_nm2": 5.7, "height_Å": 14.0, "bonds_to_the_face": {"O–Ru": {"for_each_molecule": 2.4, "mean_Å": 2.17}}, "share_of_the_face_hidden_from_above": 1.0, "widest_opening_from_above_Å": 0.0, "widest_opening_with_one_missing_Å": 0.5, "energy_of_adding_the_first_eV": {"r²SCAN+rVV10": -2.76, "rev-vdW-DF2": -2.24, "optB88-vdW": -2.45, "spread": "0.52 eV (19%)"}, "loss_by_heat": {"equation": "3 PC₈H₁₈O₃* → P₂C₁₆H₃₅O₅* + PC₈H₁₇O₃* + H₂O*", "doubts": ["An acid's layer on a metal may also decompose by C–H scission, which wasn't searched, and so may go far sooner than this.", "Some of these results are doubtful; see the notes after them."], "top_eV": {"r²SCAN+rVV10": 1.51, "rev-vdW-DF2": 1.28, "optB88-vdW": 1.28, "spread": "0.23 eV (15%)"}, "reaction_energy_eV": {"r²SCAN+rVV10": 0.81, "rev-vdW-DF2": 0.71, "optB88-vdW": 0.69, "spread": "0.12 eV (15%)"}, "vibrations": "calculated and estimated", "log10_rate_of_crossing_its_top_per_molecule_per_second": {"r²SCAN+rVV10": [-4.5, -1.1, 1.3], "rev-vdW-DF2": [-1.8, 1.1, 3.1], "optB88-vdW": [-1.7, 1.2, 3.1], "spread": [2.8, 2.3, 1.8]}, "notes_on_the_results": {"doubts": ["By r²SCAN+rVV10 at 250 °C its product mostly falls back, so its rate of crossing is an upper limit on its decomposing by this path.", "Bonds changed as its surface was relaxed, so that may differ from its description.", "Bonds other than its own changed too, and the energies include that.", "In 3 PC₈H₁₈O₃* → P₂C₁₆H₃₅O₅* + PC₈H₁₇O₃* + H₂O* nothing was followed to the gas. Its products lie where the path ended, which may be far above their lowest places. So the molecule may decompose nearly as fast as it crosses that top."]}}, "loss_by_H₂": {"equation": "C₈H₁₈O₃P* + H₂ → OctPO₃H₂ + H* (one of its paths)", "doubts": ["Some of these results are doubtful; see the notes after them."], "note": "In r²SCAN+rVV10 its top is crossed far faster than this, and the rate is set by the escape of what leaves.", "reaction_energy_with_the_by_product_in_the_gas_eV": {"r²SCAN+rVV10": 2.97, "rev-vdW-DF2": 2.23, "optB88-vdW": 2.9, "spread": "0.74 eV (25%)"}, "vibrations": "calculated", "log10_rate_per_molecule_per_second": {"rev-vdW-DF2": [-12.9, -7.6, -4.0], "optB88-vdW": [-20.8, -14.0, -9.4]}, "notes_on_the_results": {"doubts": ["Another proposed path, which might be lower, came to nothing in DFT.", "This is of H₂'s binding. The face has rearranged under the bound molecule, in that 1 of its Ru–O bonds parted. The binding includes that, and no barrier to it was searched for.", "This is of H₂'s binding. The bound molecule has a bond far longer than in the gas (H–H, by 23%), so it's only loosely called whole."]}}}, "SiOCH": {"form": "a layer of PC₈H₁₈O₃ from OctPO₃H₂, held by O–Si bonds, in place of some of the face's OH (OctPO₃H₂ + OH* → PC₈H₁₈O₃* + H₂O)", "doubts": ["Some of these results are doubtful; see the notes after them."], "molecules_in_the_cell": 1, "molecules_per_nm2": 0.7, "height_Å": 3.7, "bonds_to_the_face": {"O–Si": {"for_each_molecule": 1.0, "mean_Å": 1.63}}, "share_of_the_face_hidden_from_above": 0.41, "widest_opening_from_above_Å": 6.8, "face's_protons_left_in_the_cell": {"O–H": 1}, "energy_of_adding_the_first_eV": {"r²SCAN+rVV10": -0.68, "rev-vdW-DF2": -0.6, "optB88-vdW": -0.91, "HSE06-D3(BJ)": -0.8, "ωB97M-V": -0.79, "spread": "0.31 eV (46%)"}, "loss_by_H₂": {"equation": "C₈H₁₈O₃P* + H₂ → OctPO₃H₂ + H*", "doubts": ["Some of these results are doubtful; see the notes after them."], "reaction_energy_with_the_by_product_in_the_gas_eV": {"r²SCAN+rVV10": 1.77, "rev-vdW-DF2": 1.59, "optB88-vdW": 1.95, "HSE06-D3(BJ)": 1.75, "ωB97M-V": 1.81, "spread": "0.36 eV (20%)"}, "vibrations": "calculated", "log10_rate_per_molecule_per_second": {"r²SCAN+rVV10": [-13.8, -10.5, -8.2], "rev-vdW-DF2": [-13.2, -9.9, -7.7], "optB88-vdW": [-14.1, -10.7, -8.4], "HSE06-D3(BJ)": [-12.9, -9.7, -7.5], "ωB97M-V": [-15.4, -11.8, -9.3], "spread": [2.5, 2.1, 1.8]}, "notes_on_the_results": {"doubts": ["On its path the molecule comes near its periodic image, so the values include that contact."]}}, "notes_on_the_results": {"doubts": ["The layer that we call full hides 41% of the face, not counting the face's own groups, and has an opening 6.8 Å wide. Molecules in another form might fill that."]}}}, "precursor_on_a_full_layer": {"Ru(0001)": {"note": "These take the layer as given, though r²SCAN+rVV10 doesn't show it to stay at 350 °C.", "cell": "1.57 nm², with 370 atoms in the slab and its layer, 2×2 k-points and a cutoff of 540 eV", "doubts": ["Some of these results are doubtful; see the notes after them."], "whole_molecule": {"held_by": "no bond or hydrogen bond, going by distances", "shortest_distances_Å": {"its O to an inhibitor's H": 2.46}, "height_of_its_Ru_above_the_undisturbed_layer's_highest_heavy_atom_Å": 1.7, "bader_charge_of_the_bound_molecule_e": -0.38, "binding_energy_eV": {"r²SCAN+rVV10": -0.85, "rev-vdW-DF2": -0.75, "optB88-vdW": -0.88, "spread": "0.13 eV (15%)"}, "vibrations": "estimated", "desorption": {"log10_prefactor_per_second_at_250_C": 15.4, "log10_rate_constant_per_second": {"r²SCAN+rVV10": [6.6, 8.3, 9.5], "rev-vdW-DF2": [7.7, 9.2, 10.2], "optB88-vdW": [6.3, 8.1, 9.2], "spread": [1.4, 1.1, 1.0]}}}, "fastest_reaction_by_r²SCAN+rVV10_at_250_C": {"equation": "[C₈H₁₇O₃P]H* + RuO₄ → [C₈H₁₇O₃P]ORuO₂(OH)*, where the inhibitor's group is in square brackets", "doubts": ["Some of these results are doubtful; see the notes after them."], "sort": "an attack at a C–H bond of the inhibitor's, whose carbon is bonded to C", "lengths_at_its_top_Å": {"C–H, parting": 1.53, "H–O, forming": 1.08, "C–O, forming": 2.35}, "barrier_eV": {"r²SCAN+rVV10": 1.36, "rev-vdW-DF2": 1.47, "optB88-vdW": 1.46, "spread": "0.11 eV (8%)"}, "top_eV": {"r²SCAN+rVV10": 0.52, "rev-vdW-DF2": 0.71, "optB88-vdW": 0.58, "spread": "0.19 eV (37%)"}, "reaction_energy_eV": {"r²SCAN+rVV10": -1.5, "rev-vdW-DF2": -1.06, "optB88-vdW": -1.22, "spread": "0.44 eV (29%)"}, "vibrations": "estimated", "log10_prefactor_per_second_at_250_C": 10.9, "notes_on_the_results": {"doubts": ["The search took the layer to a lower form. Relaxed alone in r²SCAN+rVV10, it lies 0.08 eV lower for the reaction's top, and that energy counts from it. No barrier to the layer's change was calculated.", "Other bonds changed too, or an inhibitor was pushed up, and the energies include that."]}}, "log10_rate_of_the_fastest_reaction_per_site_per_second": {"r²SCAN+rVV10": [-7.1, -5.9, -5.0], "rev-vdW-DF2": [-9.4, -7.7, -6.6], "optB88-vdW": [-7.9, -6.5, -5.5], "spread": [2.3, 1.8, 1.6]}, "notes_on_the_results": {"doubts": ["The search took the layer to a lower form. Relaxed alone in r²SCAN+rVV10, it lies 0.09 eV lower for the bound precursor, and that energy counts from it. No barrier to the layer's change was calculated."]}}, "SiOCH": {"cell": "1.45 nm², with 137 atoms in the slab and its layer, 1×1 k-points and a cutoff of 540 eV", "not_searched": ["The clean face's reaction O–H* + RuO₄ → O–RuO₃(OH)* wasn't searched here."], "whole_molecule": {"held_by": "no bond or hydrogen bond, going by distances", "shortest_distances_Å": {"its O to the face's Si": 3.18}, "height_of_its_Ru_above_the_undisturbed_layer's_highest_heavy_atom_Å": -2.2, "bader_charge_of_the_bound_molecule_e": -0.05, "binding_energy_eV": {"r²SCAN+rVV10": -0.51, "rev-vdW-DF2": -0.29, "optB88-vdW": -0.49, "HSE06-D3(BJ)": -0.49, "ωB97M-V": -0.49, "spread": "0.22 eV (43%)"}, "vibrations": "estimated", "desorption": {"log10_prefactor_per_second_at_250_C": 15.4, "log10_rate_constant_per_second": {"r²SCAN+rVV10": [10.6, 11.6, 12.2], "rev-vdW-DF2": ["at once", "at once", "at once"], "optB88-vdW": [10.9, 11.8, 12.4], "HSE06-D3(BJ)": [10.8, 11.7, 12.3], "ωB97M-V": [10.9, 11.8, 12.3]}}}, "fastest_reaction_by_r²SCAN+rVV10_at_250_C": {"equation": "[C₈H₁₇O₃P]H* + RuO₄ → [C₈H₁₇O₃P]ORuO₂(OH)*, where the inhibitor's group is in square brackets", "sort": "an attack at a C–H bond of the inhibitor's, whose carbon is bonded to C", "lengths_at_its_top_Å": {"C–H, parting": 1.36, "H–O, forming": 1.22, "C–O, forming": 2.6}, "barrier_eV": {"r²SCAN+rVV10": 1.1, "rev-vdW-DF2": 0.87, "optB88-vdW": 1.02, "HSE06-D3(BJ)": 1.02, "ωB97M-V": 1.18, "spread": "0.31 eV (28%)"}, "top_eV": {"r²SCAN+rVV10": 0.59, "rev-vdW-DF2": 0.57, "optB88-vdW": 0.53, "HSE06-D3(BJ)": 0.53, "ωB97M-V": 0.69, "spread": "0.16 eV (27%)"}, "reaction_energy_eV": {"r²SCAN+rVV10": -1.53, "rev-vdW-DF2": -1.27, "optB88-vdW": -1.33, "HSE06-D3(BJ)": -2.29, "ωB97M-V": -2.71, "spread": "1.44 eV (94%)"}, "vibrations": "calculated and estimated", "log10_prefactor_per_second_at_250_C": 12.3}, "log10_rate_of_the_fastest_reaction_per_site_per_second": {"r²SCAN+rVV10": [-5.4, -4.3, -3.4], "rev-vdW-DF2": [-5.2, -4.1, -3.7], "optB88-vdW": [-4.8, -3.7, -3.3], "HSE06-D3(BJ)": [-4.7, -3.7, -2.9], "ωB97M-V": [-6.6, -5.2, -4.2], "spread": [1.9, 1.5, 1.3]}, "other_reactions": [{"equation": "C–H* + RuO₄ → C–(RuO₄·H)*", "doubts": ["Some of these results are doubtful; see the notes after them."], "r²SCAN+rVV10": {"reaction_energy_eV": -0.99}, "notes_on_the_results": {"doubts": ["Its saddle wasn't followed down to the reactants and the products."]}}]}}, "precursor_on_a_layer_with_one_molecule_missing": {"Ru(0001)": {"note": "These take the layer as given, though r²SCAN+rVV10 doesn't show it to stay at 350 °C.", "cell": "1.57 nm², with 340 atoms in the slab and its layer, 2×2 k-points and a cutoff of 540 eV", "doubts": ["Some of these results are doubtful; see the notes after them."], "not_searched": ["No further reaction was searched, since in the learned potential the precursor reacts freely with the face itself."], "whole_molecule": {"held_by": "the charge that it has traded with the surface, with no bond or hydrogen bond, going by distances", "shortest_distances_Å": {"its O to an inhibitor's H": 2.3}, "height_of_its_Ru_above_the_undisturbed_layer's_highest_heavy_atom_Å": -2.1, "bader_charge_of_the_bound_molecule_e": -0.54, "binding_energy_eV": {"r²SCAN+rVV10": -1.3, "rev-vdW-DF2": -1.13, "optB88-vdW": -1.36, "spread": "0.23 eV (18%)"}, "vibrations": "estimated", "desorption": {"log10_prefactor_per_second_at_250_C": 15.4, "log10_rate_constant_per_second": {"r²SCAN+rVV10": [-0.1, 2.9, 4.9], "rev-vdW-DF2": [1.9, 4.5, 6.2], "optB88-vdW": [-0.8, 2.3, 4.4], "spread": [2.7, 2.2, 1.8]}}}, "fastest_reaction_by_r²SCAN+rVV10_at_250_C": {"doubts": ["Some of these results are doubtful; see the notes after them."], "sort": "scission of its Ru–O bond", "barrier_eV": {"r²SCAN+rVV10": 0.22, "rev-vdW-DF2": 0.29, "optB88-vdW": 0.33, "spread": "0.11 eV (50%)"}, "top_eV": {"r²SCAN+rVV10": -1.07, "rev-vdW-DF2": -0.85, "optB88-vdW": -1.04, "spread": "0.22 eV (21%)"}, "reaction_energy_eV": {"r²SCAN+rVV10": -3.34, "rev-vdW-DF2": -2.38, "optB88-vdW": -2.58, "spread": "0.96 eV (29%)"}, "vibrations": "from the clean face and estimated", "log10_prefactor_per_second_at_250_C": 12.1, "notes_on_the_results": {"doubts": ["A constrained structure stands in for its transition state, so its rate is rough.", "Its top is a structure with the whole precursor held where its way in between the inhibitors was hardest in the learned potential. That top, and so the barrier, are those of getting in between the inhibitors, and not of the change in bonds.", "The search met a form of the layer that lies 0.54 eV below the one that it was given, and its energies count from that.", "Other bonds changed too, or an inhibitor was pushed up, and the energies include that."]}}, "log10_rate_of_the_fastest_reaction_per_site_per_second": {"r²SCAN+rVV10": [4.3, 4.3, 4.2], "rev-vdW-DF2": [4.3, 4.3, 4.2], "optB88-vdW": [4.3, 4.3, 4.2], "spread": [0.0, 0.0, 0.0]}, "notes_on_the_results": {"doubts": ["The bound precursor is partly or wholly an ion, with no bond to the face or the layer. Such ions repel, so this binding holds only for about one to a cell, and doesn't show that they would fill the sites. No hybrid checked that transfer of charge, which semilocal functionals tend to overstate.", "The search met a form of the layer that lies 0.54 eV below the one that it was given, and its energies count from that."]}}, "SiOCH": "The cell holds one molecule, so this is the clean surface."}, "comparison": {"about": "These are calculated steps on ideal slabs, and no forecast of whether or where a film grows, even where the methods agree. A rule that we built on such steps called 22 of 50 published cases of selective deposition rightly (44%), where always saying “no selectivity” gets 25. What follows comes from the same states as the rates above. The precursor's uptake is how often an empty site gains it for at least a second. Where the bound molecule stays that long, every collision is assumed to count, less any that a calculated saddle before that state turns back. Otherwise it's the collisions times the chance of its likeliest reaction that leaves its central atom there. It has a range where a product can fall back or carry that atom off, or where the whole molecule, if it ignored its neighbours, would fill most sites but leaves within a second, as the further step that uses that state up takes a second or no time. Where r²SCAN+rVV10 has a by-product leave within that second, its calculated exit is the further step, and gives no range. By our own criterion the inhibitor stays where a lone molecule takes the layer's form within 100 s at 100 Pa, and then can't return to the gas within a second. A form that loses an H to a metal, or an acidic one to a bare metallic nitride's N or a metal's adsorbed O (whose hop to the metal is assumed), stays instead unless it's over 0.2 eV uphill in free energy, with that H adsorbed or gone as H₂ at 0.1 Pa, and always where we lack the H's energy. The layer is then taken to be complete, unless heat removes one of its molecules, or takes one over the top of a scission on a metal (other than a β hydrogen's), within a second, which may only thin it, and the precursor then has no rate. Nor has it where a form that wouldn't last crosses such a top, or loses one of two fragments other than H, sooner than it returns to the gas. Otherwise, where no form stays the surface is taken to be clean, though a few molecules may still break there, and where only another form does, whose layer wasn't calculated, the precursor has no rate. A layer is full by our own cut-off on what a further molecule gains, and a missing molecule's site is as it was before the inhibitor came. Further bonds, cross-links and reactions of a molecule's leftover ligands are left out, and only a few sorts of loss were searched. A form that has given off a by-product is assumed not to return, though on a hydroxylated oxide it might, by taking a neighbouring OH's proton.", "the_inhibitor's_fate": {"Ru(0001)": {"note": "These leave out a possible way of decomposing, which wasn't searched.", "r²SCAN+rVV10": ["stays", "stays", "thins or decomposes"], "rev-vdW-DF2": ["stays", "thins or decomposes", "thins or decomposes"], "optB88-vdW": ["stays", "thins or decomposes", "thins or decomposes"]}, "SiOCH": {"note": "These leave out its decomposition, which has no calculated rate.", "r²SCAN+rVV10": ["stays", "stays", "stays"], "rev-vdW-DF2": ["stays", "stays", "stays"], "optB88-vdW": ["stays", "stays", "stays"], "HSE06-D3(BJ)": ["stays", "stays", "stays"], "ωB97M-V": ["stays", "stays", "stays"]}}, "log10_of_the_precursor's_uptake_on_Ru(0001)_over_that_on_SiOCH": {"without the inhibitor": {"r²SCAN+rVV10": [13.2, 11.5, 10.2], "rev-vdW-DF2": [13.8, 11.9, 10.6], "optB88-vdW": [12.0, 10.5, 9.5], "spread": [1.8, 1.4, 1.1]}}, "at_250_C": {"the inhibitor": "By r²SCAN+rVV10, on Ru(0001) the inhibitor stays, and on SiOCH it stays. On Ru(0001) heat breaks up a better-held molecule of the layer in very roughly 10^1 s (3 PC₈H₁₈O₃* → P₂C₁₆H₃₅O₅* + PC₈H₁₇O₃* + H₂O*, +0.8 eV), though its fragments may rejoin. What that leaves can differ from the calculated gap. On Ru(0001) the layer may decompose far sooner than calculated, by a scission that wasn't searched. On SiOCH the layer that we call full hides only 41% of the face, not counting any groups of the face's own. On SiOCH no rate is given for the layer's loss by heat. By rev-vdW-DF2 and optB88-vdW, on Ru(0001) it thins or decomposes. The film's own surface is like Ru(0001), so in this model further doses of the inhibitor would fare on the film as they do there.", "without the inhibitor": "By r²SCAN+rVV10, on Ru(0001) the precursor binds by 4.8 eV and stays, and is assumed to be taken up at every collision, which is an upper limit, as any barrier on its way in is left out. On SiOCH the precursor is taken up by reacting (C–H* + RuO₄ → C–(RuO₄·H)*), at about 10^-7 s⁻¹. On SiOCH a reaction whose path wasn't found could be faster. Its calculated uptake is at least tenfold faster on Ru(0001) by all 3 methods."}}, "run_times": {"about": "Measured hours of all the calculations that this pair draws on, most of which other records share. A card is a GPU.", "programs": ["dft", "dft", "PET-MAD-S 1.6.0", "dft-python", "simple-dftd3 1.7"], "r²SCAN+rVV10": {"core_hours": 5511.0}, "rev-vdW-DF2": {"core_hours": 543.43}, "optB88-vdW": {"core_hours": 637.45}, "HSE06-D3(BJ)": {"core_hours": 114.14, "card_hours": 0.05}, "ωB97M-V": {"core_hours": 309.88, "card_hours": 0.1}, "searches, and other runs": {"core_hours": 1614.2, "card_hours": 0.33}}}